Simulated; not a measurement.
{"formula": "Ga2TeSeS", "space_group": "Cc", "property": "band gap", "method": {"name": "HSE06, without phonons or spin–orbit coupling, but for the values that name the coupling", "program": "dft", "known_error": "In our tests on 150 semiconductors to which it gave 1 to 4 eV, HSE06 missed the measured gap by 0.3 eV on average, and was up to about 1 eV too narrow in ionic ones."}, "notes": ["The change that spin–orbit coupling makes to the gap is from HSE06 made self-consistent with it.", "In our tests on 16 gaps under 4 eV, HSE06 with the coupling was 0.2 eV narrower than measured on average, and it can be 1 eV narrower in an ionic crystal."], "values": {"band_gap_eV": 2.3, "gap_type": "direct", "valence_top_at": "Γ", "conduction_bottom_at": "Γ", "least_direct_gap_eV": 2.3, "band_gap_with_spin_orbit_eV": 2.2, "gap_type_with_spin_orbit": "indirect, but nearly direct", "least_direct_gap_with_spin_orbit_eV": 2.22}, "structure": {"cell": {"a": 11.679, "b": 7.116, "c": 7.424, "beta": 120.84}, "sites": [["Ga", "4a", 0, 0.0506, 0], ["Ga", "4a", 0.1727, 0.393, 0.5125], ["Te", "4a", 0.0193, 0.4083, 0.106], ["Se", "4a", 0.2068, 0.1002, 0.6764], ["S", "4a", 0.3682, 0.4356, 0.133]], "relaxed_in": "r²SCAN+rVV10", "starting_structure": "a calculated one from the Open Quantum Materials Database"}, "ground_state": {"method": "r²SCAN+rVV10", "program": "dft", "energy_above_hull_meV_per_atom": 45, "band_gap_eV": 1.8, "band_gap_with_spin_orbit_eV": 1.72, "magnetic_order": "none"}, "run_times": {"this_property": ["HSE06 single point with band energies (10 atoms, 36 k-points, bands at 2 k-points): 23 s on 16 vCPUs (AMD EPYC).", "HSE06 single point with band energies (10 atoms, 16 k-points, bands at 1 k-point): 37 s on 16 vCPUs (Intel Xeon).", "HSE06+SOC single point with band energies (10 atoms, 16 k-points, bands at 1 k-point): 2.6 min on 16 vCPUs (Intel Xeon).", "Together these used 58 vCPU-minutes."]}}